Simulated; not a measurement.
{"formula": "Sr2InRuO6", "space_group": "C2/m", "property": "relaxed structure and formation energy", "method": {"name": "r²SCAN", "program": "dft", "known_error": "On oxides and halides in our tests, it missed measured formation enthalpies by 0.07 eV per atom and volumes by 1% on average. Its competing phases and elements may have used any of our builds. Put on one zero, their energies agreed within 0.13 meV per atom in nine of ten, but about one magnetic run in fifty ended in another state."}, "notes": ["A learned potential took the relaxation's first steps, and DFT finished it. No distortion of lower symmetry was looked for, except any that an order of spins or orbitals brings, so the crystal may be unstable against one.", "The hull is built from a list of measured and predicted phases of these elements, in the same method. Most of those were relaxed by a learned potential and then loosely by DFT, which in a few left the potential's cell as it was.", "In our tests the cohesive energies of 22 transition metals missed by 0.4 eV per atom on average, and a compound carries its elements' errors in proportion.", "A label such as O1 counts that element's sites, in the structure's order.", "Its gap is called direct or indirect in the zone of the magnetic cell, which is twice as large as the crystal's primitive cell and folds its bands.", "The calculation leaves out spin–orbit coupling, which is strong on Ru, and can change or remove the moments, and with them the order and any gap.", "r²SCAN can choose the wrong magnetic order, or give one to a crystal that really has none."], "caution": "Some of these results are doubtful; see the notes after them.", "structure": {"cell": {"a": 9.804, "b": 5.669, "c": 5.749, "beta": 125.32}, "sites": [["Sr", "4i", 0.2485, 0, 0.7411], ["In", "2a", 0, 0, 0], ["Ru", "2d", 0, 0.5, 0.5], ["O", "4i", 0.2624, 0, 0.1879], ["O", "8j", 0.0411, 0.2593, 0.3043]], "relaxed_in": "r²SCAN", "before_relaxation": {"source": "a calculated one, made by putting other elements into a structure from the Materials Project or the Crystallography Open Database and relaxing it with the learned potential PET-OMat", "space_group": "C2/m", "cell": {"a": 9.872, "b": 5.729, "c": 5.804, "beta": 124.91}, "sites": [["Sr", "4i", 0.2473, 0, 0.7378], ["In", "2a", 0, 0, 0], ["Ru", "2d", 0, 0.5, 0.5], ["O", "4i", 0.2635, 0, 0.1841], ["O", "8j", 0.0447, 0.2594, 0.3089]]}}, "values": {"formation_energy_eV_per_atom": -2.217, "energy_above_hull_meV_per_atom": 0, "cohesive_energy_eV_per_atom": 5.15, "band_gap_eV": 1.34, "gap_is_direct": false, "least_direct_gap_eV": 1.44, "density_g_per_cm3": 6.21, "volume_Å3_per_atom": 13.04, "magnetic_order": "antiferromagnetic", "kind_of_order_is_decided_in_this_method": true, "net_moment_μB_per_formula_unit": 0.0, "dimensions_of_bonding": 3, "is_polar": false, "nearest_neighbours_Å": {"Ru–O": 1.95, "In–O": 2.14, "Sr–O": 2.49}, "neighbours": {"Sr": "11 O at 2.49 to 3.14 Å [1 more O at 3.26 Å]", "In": "6 O at 2.14 Å [InO₆ octahedron, angles 87 to 93°]", "Ru": "6 O at 1.95 Å [RuO₆ octahedron]", "O1": "1 Ru at 1.95 Å, 1 In at 2.14 Å (Ru–O–In 156°) and 3 Sr (1 at 2.49 and 2 at 2.87 Å)", "O2": "1 Ru at 1.95 Å, 1 In at 2.14 Å (Ru–O–In 161°) and 4 Sr (2 at 2.59 to 2.61 and 2 at 3.07 to 3.14 Å)"}, "shortest_distances_of_other_pairs_Å": {"Sr–Ru": 3.46, "Sr–In": 3.48, "Sr–Sr": 3.98}, "lowest_mixture_of_other_formulas": [{"formula": "Sr4Ru2O9", "space_group": "P321", "share_of_atoms": 0.75, "formation_energy_eV_per_atom": -2.319, "structure_is_from": "the Materials Project"}, {"formula": "In2O3", "space_group": "Ia-3", "share_of_atoms": 0.25, "formation_energy_eV_per_atom": -1.851, "structure_is_from": "the Materials Project"}], "energy_above_that_mixture_meV_per_atom": -15}, "notes_on_the_results": {"notes": ["Through its 11 O, Sr shares faces with 4 Sr, 3 In and 3 Ru, edges with 2 Sr, 1 In and 1 Ru, and corners with 10 Sr. Through its 6 O, In shares faces with 6 Sr, edges with 2 Sr, and corners with 6 Ru. Through its 6 O, Ru shares faces with 6 Sr, edges with 2 Sr, and corners with 6 In.", "The formation energy is relative to fcc Sr (ferromagnetic in r²SCAN, unlike the real metal; the moments lower that metal by about 8 meV per Sr atom), tetragonal In, hcp Ru and O₂ molecules.", "Another structure of this formula, one from our own calculations in space group P2_1/c, lies 3 meV per atom below the crystal, which counts as a tie, and has nearly the same volume.", "Without a U, the gap in r²SCAN of a compound with moments on an open d shell can be several times too narrow."]}, "run_times": {"relaxation_and_ground_state": ["The learned potential PET-MAD, first guess at the structure, which DFT may not use (10 atoms): 14 s on 4 vCPUs (AMD EPYC).", "r²SCAN single point, 7 runs: from 6 s (10 atoms, 4×4×4 k-mesh, light settings) to 14 s (20 atoms, 32 k-points, spin-polarised, light settings) on 4 vCPUs (AMD EPYC), summing to 73 s.", "r²SCAN single point, 5 runs (spin-polarised): from 8 s (20 atoms, 32 k-points, light settings) to 27 s (20 atoms, 192 k-points) on 16 vCPUs (AMD EPYC), summing to 64 s.", "r²SCAN relaxation (10 atoms, 4×4×4 k-mesh, spin-polarised, 5 steps): 9 s on 16 vCPUs (AMD EPYC).", "r²SCAN single point with band energies, 3 runs (20 atoms, 192 k-points, spin-polarised): from 31 s (bands at 52 k-points) to 44 s (bands at 146 k-points) on 16 vCPUs (AMD EPYC), summing to 1.9 min.", "Together these used 55 vCPU-minutes."]}}